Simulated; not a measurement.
{"formula": "Ca5Ga2N4", "space_group": "Cmce", "property": "relaxed structure and formation energy", "method": {"name": "r²SCAN", "program": "dft", "known_error": "On compounds other than oxides and halides in our tests, it missed measured formation enthalpies by 0.06 eV per atom and volumes by 1.6% on average. Its competing phases and elements may have used one too. Put on one zero, their energies agreed within 0.13 meV per atom in nine of ten, but about one magnetic run in fifty ended in another state."}, "notes": ["A learned potential took the relaxation's first steps, and DFT finished it. No distortion of lower symmetry was looked for, except any that an order of spins or orbitals brings, so the crystal may be unstable against one.", "The hull is built from a list of measured and predicted phases of these elements, in the same method. Most of those were relaxed by a learned potential and then loosely by DFT, which in a few left the potential's cell as it was.", "The states at the Fermi level are averaged over about 0.1 eV.", "A label such as Ca1 counts that element's sites, in the structure's order.", "The formation energy is relative to fcc Ca, α-Ga and N₂ molecules.", "Our list of phases has no other structure of this formula, so none was compared.", "r²SCAN can give a metal moments that are too large, or that the real one lacks, and can choose the wrong order."], "caution": "Some of these results are doubtful; see the notes after them.", "values": {"formation_energy_eV_per_atom": -0.931, "energy_above_hull_meV_per_atom": 0, "cohesive_energy_eV_per_atom": 4.14, "band_gap_eV": 0.0, "states_at_fermi_level_per_eV_per_atom": 0.22, "unenhanced_sommerfeld_coefficient_mJ_per_K2_per_mol_of_atoms": 0.51, "density_g_per_cm3": 3.43, "volume_Å3_per_atom": 17.44, "magnetic_order": "ferromagnetic", "kind_of_order_is_decided_in_this_method": false, "net_moment_μB_per_formula_unit": 0.69, "dimensions_of_bonding": 3, "is_polar": false, "nearest_neighbours_Å": {"Ga–N": 1.94, "Ca–N": 2.4}, "neighbours": {"Ca1": "4 N (2 at 2.41 and 2 at 2.45 Å) [CaN₄ square, angles 83 to 97°]", "Ca2": "4 N (1 at 2.45, 2 at 2.47 and 1 at 2.49 Å) [CaN₄, with angles of 94, 95, 131 and 158°]", "Ca3": "4 N (1 at 2.40 and 3 at 2.45 Å) [CaN₄, with angles of 93, 97, 98 and 162°]", "Ga": "2 N at 1.94 and 1.98 Å (111° apart)", "N1": "1 Ga at 1.98 Å and 5 Ca at 2.40 to 2.47 Å", "N2": "1 Ga at 1.94 Å and 5 Ca (4 at 2.45 and 1 at 2.49 Å)"}, "shortest_distances_of_other_pairs_Å": {"Ca–Ga": 2.93, "Ga–Ga": 2.93, "Ca–Ca": 3.23}, "lowest_mixture_of_other_formulas": [{"formula": "Ca6GaN5", "space_group": "P6_3/mcm", "share_of_atoms": 0.545, "formation_energy_eV_per_atom": -0.975, "structure_is_from": "the Materials Project"}, {"formula": "Ca3GaN3", "space_group": "P6_3/m", "share_of_atoms": 0.318, "formation_energy_eV_per_atom": -0.964, "structure_is_from": "the Materials Project"}, {"formula": "CaGa2", "space_group": "P6_3/mmc", "share_of_atoms": 0.136, "formation_energy_eV_per_atom": -0.601, "structure_is_from": "the Materials Project"}], "energy_above_that_mixture_meV_per_atom": -10}, "measured": ["Measured on Ca5Ga2N4 (phase not stated): density 3.42 g/cm³ (orthorhombic, X-ray density)."], "structure": {"cell": {"a": 4.845, "b": 11.107, "c": 14.264}, "sites": [["Ca", "4a", 0, 0, 0], ["Ca", "8f", 0, 0.1157, 0.3267], ["Ca", "8f", 0, 0.2283, 0.5802], ["Ga", "8f", 0, 0.0929, 0.808], ["N", "8f", 0, 0.0794, 0.1572], ["N", "8f", 0, 0.1943, 0.9191]], "relaxed_in": "r²SCAN", "before_relaxation": {"source": "a calculated one from the Materials Project", "space_group": "Cmce", "cell": {"a": 4.855, "b": 11.138, "c": 14.305}, "sites": [["Ca", "4a", 0, 0, 0], ["Ca", "8f", 0, 0.1151, 0.3271], ["Ca", "8f", 0, 0.2277, 0.5801], ["Ga", "8f", 0, 0.0928, 0.8083], ["N", "8f", 0, 0.0793, 0.1575], ["N", "8f", 0, 0.1946, 0.9187]]}}, "notes_on_the_results": {"notes": ["Through its 4 N, Ca1 shares edges with 2 Ca, and corners with 12 Ca (Ca–N–Ca 98 to 176°). Through its 4 N, Ca2 shares edges with 4 Ca, and corners with 8 Ca (Ca–N–Ca 98 to 176°). Through its 4 N, Ca3 shares edges with 5 Ca, and corners with 6 Ca (Ca–N–Ca 98 to 162°). That count leaves out Ga.", "The relaxed crystal is itself among the listed phases, one from the Materials Project, and the Materials Project or the COD lists a sample in its space group.", "The magnetic order is undecided, since a rougher run with opposed spins, which are slight within the atomic spheres, ended near or below parallel spins and wasn't followed up."]}, "run_times": {"relaxation_and_ground_state": ["The learned potential PET-MAD, first guess at the structure, which DFT may not use (22 atoms): 16 s on 4 vCPUs (Intel Xeon).", "r²SCAN single point, 3 runs (22 atoms): from 19 s (96 k-points, light settings) to 60 s (96 k-points, spin-polarised, light settings) on 4 vCPUs (AMD EPYC), summing to 1.7 min.", "r²SCAN single point, 8 runs: from 13 s (22 atoms, 96 k-points, spin-polarised, light settings) to 51 s (44 atoms, 48 k-points, spin-polarised, light settings) on 16 vCPUs (AMD EPYC), summing to 3.9 min.", "r²SCAN relaxation, 2 runs (22 atoms, 96 k-points): 17 s (5 steps) and 20 s (spin-polarised, 6 steps) on 16 vCPUs (AMD EPYC).", "r²SCAN single point with band energies (22 atoms, 240 k-points, bands at 124 k-points, spin-polarised): 52 s on 16 vCPUs (AMD EPYC).", "Together these used 93 vCPU-minutes."]}}